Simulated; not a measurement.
{"formula": "NiPtCuIn", "space_group": "F-43m", "property": "Bader charges", "method": {"name": "r²SCAN, with Bader's analysis of the density", "program": "our DFT code", "known_error": "In our tests on over 100 crystals, our DFT code's and VASP's mean charges of an element differed by 0.01 e in the median, and by about 0.3 e at most, in perchlorates, where our DFT code's match a calculation with all the electrons."}, "notes": ["A Bader charge is not an oxidation state: in a salt it's usually smaller, and in an alloy it also counts how the atoms share the space.", "Our own script averages the atoms' charges, and gives any maximum of the density on a bond between two like atoms of a non-metal or metalloid to those atoms.", "Electrons between the atoms, as in an electride, count as an atom's unless the density has a maximum there.", "The values leave out spin–orbit coupling."], "structure": {"cell": {"a": 6.129}, "sites": [["Ni", "4a", 0, 0, 0], ["Pt", "4b", 0.5, 0.5, 0.5], ["Cu", "4c", 0.25, 0.25, 0.25], ["In", "4d", 0.75, 0.75, 0.75]], "relaxed_in": "r²SCAN", "starting_structure": "a calculated one from the Open Quantum Materials Database"}, "values": {"mean_charges_e": {"Ni": -0.01, "Pt": -0.95, "Cu": 0.2, "In": 0.77}, "mean_basin_volumes_Å3": {"Ni": 12.5, "Pt": 19.5, "Cu": 11.6, "In": 14.0}}, "ground_state": {"method": "r²SCAN", "program": "our DFT code", "energy_above_hull_meV_per_atom": 110, "magnetic_order": "none"}, "run_times": {"this_property": ["Our DFT code, r²SCAN single point with Bader charges (4 atoms, 15×15×15 k-mesh): 19 s on 4 vCPUs (Intel Xeon)."]}}